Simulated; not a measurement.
{"property": "local vibrational modes of a defect", "host": "germanium", "formula": "Ge", "defect": "S on a site of Ge paired with an interstitial O", "symbol": "S_Ge–O_i", "charge": "+1", "space_group_of_the_host": "Fd-3m", "series": ["Local modes of an interstitial O paired with another defect, in germanium", "Local modes of S_Ge–O_i in germanium, by charge", "Local modes of S_Ge–O_i(+1) across hosts"], "method": "Every value is calculated by DFT, and not measured, in the plane-wave PAW program VASP 6.6.1, and is in the meta-GGA r²SCAN unless it's under another method's name. The cell has 64 sites, on the measured lattice (at 298 K, doi:10.1107/S0021889875010965), with a shifted 2×2×2 k-mesh, a cutoff of 500 eV and the PAW files Ge_d, O_GW_new and S_GW. Its charge has a uniform background, and its forces no correction for that. Each run began with a rough one in PBEsol, from neutral atoms, whose mismatch in charge can set off a BRMIX warning there. The form and spin that it starts from were the lowest at this charge in HSE06, in a search of many sites, shapes and spins in our DFT code, on an earlier build, in which this charge is stable for some Fermi levels. That leaves out states whose carrier spreads into the host's bands. Such a search misses a lower form in about 4% of cases. r²SCAN relaxed that start, and moved each light atom (O#1 and S#2) by ±0.02 Å along three axes. The other force constants began as the perfect supercell's in r²SCAN, with guessed springs for new bonds. Those that a local mode needs were then calculated, by further moves along it, until at least 95% of it lay along calculated moves. That analysis is by our own code. To compare methods, r²SCAN, the screened hybrid HSE06 and the GGAs PBEsol and RPBE were each set to relax the defect in a cell of 64 sites with one k-point, and to move it there along the highest of those modes, up to three (only the highest of a degenerate set), allowing for a small change in their shape. All keep that one lattice. Each method's own would change its values. There is no dispersion term, spin–orbit coupling, temperature or zero-point expansion of the lattice.", "lab_check": "For modes of heavier atoms, r²SCAN passed a check against 45 measured lines in semiconductors, with none in an oxide. It found no mode for one. Its harmonic values of the rest were 2.0% off on average and 9% at worst, and its changes between defects in one host were 8% off, with the right sign in 269 of the 270 that were over 3%. HSE06 was about 2% off, and PBEsol and RPBE 3 to 4% too low. Over both H and heavier atoms, 45 isotope shifts were 4.6% off. Most of the measured lines were read in abstracts, reviews and tables, and no mode in a gap of the host's bands was among them.", "known_error": "No larger cell was tried in this host. In silicon, a cell of this size with this k-mesh mostly gave wavenumbers up to 3% lower than one of 216 sites, and another structure for H beside Pt or Ag. Harder PAW files at 950 eV changed 115 defects' modes by 0.5% on average and 7% at most. Moving every atom changed three defects' by at most 0.2%. A mode near a band's edge can count as local in one cell and not in another, and one can be missed if it's weakly localised, above all in a gap, or if it lies mostly on a displaced neighbour. Under 1,000 cm⁻¹ HSE06's values, which come from its forces, are now and then rough. ", "definitions": "A local mode here lies outside the perfect crystal's phonon bands (over 1% above their top, or in a gap and 2.5% clear of them), and has at least 30% of its kinetic energy on the light atoms and their neighbours. The defect's other atoms may have modes of their own, which are given apart, and only where they were calculated and lie over 2% above the bands. The point group is that of the atoms within about 3 Å of the defect, to 0.05 Å. Modes that it makes degenerate are given as one, at their mean, since the cell's shape and its k-points can split them, and can lower the point group too. Wavenumbers are harmonic unless they're called anharmonic, and are for each element's commonest isotope. Whether a mode shows in infrared absorption or Raman scattering isn't calculated. A light atom's force constants and own wavenumbers are with every other atom held, along its three principal axes, and aren't lines of a spectrum. Its quartiles are those of the wavenumbers among which its kinetic energy along that axis is shared once all atoms move. Inside the host's bands these are rough, since they rest mostly on the perfect crystal's force constants, and are no sharp lines. A small v is a vacancy.", "notes": ["A light atom's bond is 3.9% off that of the search, whose cell had 216 sites, so this cell may be too small for it."], "structure_in_r²SCAN": {"shape": "One O lies between the sites, with 2 Ge at 1.76 to 1.80 Å. One S lies 0.31 Å from a 4-fold site of Ge, with 4 Ge at 2.36 to 2.60 Å and 1 O at 2.78 Å. Those two atoms are 2.78 Å apart. Of the host's other atoms, these have drawn apart: Ge–Ge from 2.45 to 3.26 Å.", "point_group": "Cs", "atoms_Å": {"O#1": "0.000 0.000 0.000", "S#2": "1.974 1.958 0.031", "Ge#3": "0.629 0.617 1.519", "Ge#4": "-1.232 -1.246 -0.396", "Ge#5": "3.325 3.308 1.420", "Ge#6": "3.225 0.317 -1.547", "Ge#7": "0.331 3.209 -1.549"}, "largest_force_left_eV/Å": 0.007}, "electrons_in_r²SCAN": {"net_spin_μB": 1, "moments_in_the_atoms'_spheres_μB": {"S#2": 0.05, "Ge#6": 0.08, "Ge#7": 0.09}, "least_gap_within_one_spin_at_the_k_point_eV": 0.51, "energies_of_other_net_spins_above_it_unrelaxed_with_64_sites_and_one_k_point_eV": {"3 μB": 1.15}}, "top_of_the_host's_phonon_bands_in_r²SCAN": "297 cm⁻¹, from the force constants of a perfect cell of 216 sites.", "local_modes": [{"r²SCAN_wavenumber_cm⁻¹": 836, "degeneracy": 1, "lies": "182% above the host's phonon bands", "motion": "O#1 moves to and fro between Ge#3 and Ge#4, lengthening one distance as it shortens the other: an asymmetric stretch.", "shares_of_its_kinetic_energy": {"O#1": 0.91, "Ge#3": 0.06, "Ge#4": 0.03}, "moves_for_a_longest_of_1": {"O#1": "-0.55 -0.55 -0.63", "Ge#3": "0.04 0.04 0.10", "Ge#4": "0.06 0.06 0.02"}, "changes_of_bonds_with_those_moves": {"O#1–Ge#3": 1.05, "O#1–Ge#4": -0.99, "O#1–S#2": 0.82}, "direction_of_O#1's_move": "4° from a ⟨111⟩ direction", "isotopes_in_r²SCAN": [{"change": "¹⁸O in place of ¹⁶O at O#1", "wavenumber_cm⁻¹": 792, "shift_cm⁻¹": -43.4}], "by_method_with_64_sites_and_one_k_point_cm⁻¹": {"r²SCAN": 851, "HSE06": 878, "PBEsol": 806, "RPBE": 787}, "methods'_range_as_%_of_their_mean": 11.0}, {"r²SCAN_wavenumber_cm⁻¹": 454, "degeneracy": 1, "lies": "53% above the host's phonon bands", "shares_of_its_kinetic_energy": {"O#1": 0.59, "Ge#3": 0.2, "Ge#4": 0.2}, "moves_for_a_longest_of_1": {"O#1": "0.45 0.47 -0.76", "S#2": "-0.05 -0.05 -0.04", "Ge#3": "0.09 0.08 0.25", "Ge#4": "-0.19 -0.19 -0.03"}, "changes_of_bonds_with_those_moves": {"O#1–Ge#3": 0.6, "O#1–Ge#4": 0.74, "O#1–S#2": -0.72}, "direction_of_O#1's_move": "14° from a ⟨111⟩ direction", "isotopes_in_r²SCAN": [{"change": "¹⁸O in place of ¹⁶O at O#1", "wavenumber_cm⁻¹": 439, "shift_cm⁻¹": -15.0}], "by_method_with_64_sites_and_one_k_point_cm⁻¹": {"r²SCAN": 443, "HSE06": 441, "PBEsol": 432, "RPBE": 435}, "methods'_range_as_%_of_their_mean": 2.4}, {"r²SCAN_wavenumber_cm⁻¹": 315, "degeneracy": 1, "lies": "6% above the host's phonon bands", "shares_of_its_kinetic_energy": {"S#2": 0.75, "Ge#5": 0.1, "Ge#3": 0.03, "Ge#4": 0.02}, "moves_for_a_longest_of_1": {"O#1": "0.00 -0.01 -0.09", "S#2": "-0.70 -0.70 -0.10", "Ge#3": "0.06 0.06 -0.11", "Ge#4": "0.08 0.08 0.02", "Ge#5": "0.16 0.16 0.07", "Ge#6": "0.06 0.06 0.00", "Ge#7": "0.05 0.06 0.00"}, "changes_of_bonds_with_those_moves": {"O#1–Ge#4": -0.14, "S#2–Ge#5": 1.09, "S#2–Ge#3": -0.86, "S#2–Ge#6": -0.17, "S#2–Ge#7": -0.17, "O#1–S#2": -0.99}, "direction_of_S#2's_move": "6° from a ⟨110⟩ direction", "isotopes_in_r²SCAN": [{"change": "³⁴S in place of ³²S at S#2", "wavenumber_cm⁻¹": 308, "shift_cm⁻¹": -6.9}], "by_method_with_64_sites_and_one_k_point_cm⁻¹": {"r²SCAN": 306, "HSE06": 310, "PBEsol": 294, "RPBE": 301}, "methods'_range_as_%_of_their_mean": 5.1}], "light_atoms_in_r²SCAN": [{"atom": "O#1", "neighbours_Å": {"Ge#3": 1.756, "Ge#4": 1.796}, "angle_between_them_°": 133, "principal_axes": [{"axis": "-0.55 -0.55 -0.62", "force_constant_eV/Å²": 37.5, "own_wavenumber_cm⁻¹": 798, "quartiles_cm⁻¹": [840, 840, 840]}, {"axis": "-0.43 -0.45 0.78", "force_constant_eV/Å²": 7.84, "own_wavenumber_cm⁻¹": 365, "quartiles_cm⁻¹": [180, 450, 450]}, {"axis": "-0.71 0.70 0.01", "force_constant_eV/Å²": 0.81, "own_wavenumber_cm⁻¹": 117, "quartiles_cm⁻¹": [30, 130, 130]}]}, {"atom": "S#2", "neighbours_Å": {"Ge#5": 2.362, "Ge#3": 2.413, "Ge#6": 2.598, "Ge#7": 2.6, "O#1": 2.781}, "principal_axes": [{"axis": "-0.70 -0.70 -0.11", "force_constant_eV/Å²": 10.1, "own_wavenumber_cm⁻¹": 294, "quartiles_cm⁻¹": [310, 310, 310]}, {"axis": "-0.07 -0.08 0.99", "force_constant_eV/Å²": 4.23, "own_wavenumber_cm⁻¹": 190, "quartiles_cm⁻¹": [140, 200, 220]}, {"axis": "-0.71 0.71 0.00", "force_constant_eV/Å²": 3.2, "own_wavenumber_cm⁻¹": 165, "quartiles_cm⁻¹": [150, 150, 180]}]}], "bonds_by_method_with_64_sites_and_one_k_point_Å": {"mean from O#1 to Ge#3 and Ge#4": {"r²SCAN": 1.771, "HSE06": 1.757, "PBEsol": 1.78, "RPBE": 1.793}, "mean from S#2 to Ge#5 and Ge#3": {"r²SCAN": 2.389, "HSE06": 2.39, "PBEsol": 2.403, "RPBE": 2.407}}, "host_crystal": {"primitive_cell_Å": ["0.0000 2.8289 -2.8289", "-2.8285 -2.8288 0.0000", "0.0000 2.8289 2.8289"], "supercell_matrices": {"64 sites": [[2, 4, 2], [2, 0, 2], [2, 0, -2]]}}, "run_times": ["r²SCAN relaxation, force constants and local modes, in VASP, in the small cell, on a 2×2×2 k-mesh (65 atoms): 22,016 s on 32 vCPUs (AMD EPYC).", "r²SCAN relaxation and displacements, in VASP, in the small cell (65 atoms): 3,189 s on 32 vCPUs (AMD EPYC).", "HSE06 relaxation and displacements, in VASP, in the small cell (65 atoms): 8,270 s on 32 vCPUs (AMD EPYC).", "PBEsol relaxation and displacements, in VASP, in the small cell (65 atoms): 1,364 s on 32 vCPUs (AMD EPYC).", "RPBE relaxation and displacements, in VASP, in the small cell (65 atoms): 1,901 s on 32 vCPUs (AMD EPYC).", "r²SCAN single point at another spin, in VASP, in the small cell (65 atoms): 225 s on 32 vCPUs (AMD EPYC)."]}